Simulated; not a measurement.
{"formula": "SrS2O7", "space_group": "P-1", "property": "Seebeck coefficient against doping and temperature", "of": {"carriers": "electrons"}, "method": {"name": "Boltzmann equation at a constant relaxation time, on HSE06's bands with spin–orbit coupling, as our own script fitted them to its levels and r²SCAN's", "program": "The DFT code and BoltzTraP2 26.3.1", "known_error": "In our only tests with gaps over 1 eV in r²SCAN, on three oxides and TiCoSb, whose gaps reach 2.2 eV, it fell short of all 14 measured coefficients, typically by a third. Our checks add no k-points between the lines that a note describes, so a value can occasionally be off by several times what they show, above all where many bands cross near an edge, as in a supercell."}, "notes": ["Each mass is that of one parabolic band with as many electrons and the same conductivity or Seebeck coefficient.", "The values without an axis are for grains of all orientations side by side. In so low a symmetry the axes are the conductivity's principal ones, which are found anew at each doping and temperature.", "While one sign of carrier conducts, the coefficient depends on how the relaxation time changes with energy, and not on its length. The second set of values has scattering in proportion to the density of states, which in doped crystals missed measurements by more, nearly always falling short, and sometimes had the wrong sign.", "The highest power factor is sought among the dopings of 10¹⁷ to 10²¹ per cm³ that give the coefficient the carriers' own sign, and leave the Fermi level within 0.5 eV of the gap.", "Doping only moves the Fermi level in the static crystal's bands, which is crude at 10²¹ per cm³. Phonon drag and polarons are left out, and whether the crystal can be so doped or so heated isn't calculated.", "The remaining notes are on the crystal's structure and ground state.", "The gap in r²SCAN is typically 20 to 30% too narrow, by our tests."], "caution": "Some of these results are doubtful; see the notes after them.", "values": {"net_doping_per_cm3": [1e+18, 1e+19, 1e+20, 1e+21], "seebeck_coefficient_microvolt_per_K": {"300 K": [-432, -239, -84, null], "600 K": [-523, -326, -146, null], "900 K": [-576, -379, -191, null]}, "seebeck_coefficient_with_scattering_by_density_of_states_microvolt_per_K": {"300 K": [-386, -197, -56, null], "600 K": [-475, -280, -107, null], "900 K": [-526, -330, -146, null]}, "seebeck_coefficient_by_axis_microvolt_per_K": {"best conducting": {"300 K": [-432, -239, -84, null], "600 K": [-523, -327, -147, null], "900 K": [-577, -380, -192, null]}, "second": {"300 K": [-432, -239, -83, null], "600 K": [-522, -326, -146, null], "900 K": [-576, -379, -191, null]}, "third": {"300 K": [-432, -239, -84, null], "600 K": [-523, -326, -146, null], "900 K": [-575, -377, -189, null]}}, "conductivity_over_relaxation_time_1e18_per_ohm_m_s": {"300 K": [0.045, 0.45, 4.3, null], "600 K": [0.043, 0.43, 4.2, null], "900 K": [0.042, 0.42, 4.1, null]}, "conductivity_over_relaxation_time_by_axis_1e18_per_ohm_m_s": {"best conducting": {"300 K": [0.052, 0.51, 5.0, null], "600 K": [0.05, 0.5, 4.9, null], "900 K": [0.049, 0.49, 4.8, null]}, "second": {"300 K": [0.042, 0.41, 4.0, null], "600 K": [0.04, 0.4, 3.9, null], "900 K": [0.039, 0.39, 3.8, null]}, "third": {"300 K": [0.041, 0.41, 4.0, null], "600 K": [0.04, 0.4, 3.9, null], "900 K": [0.039, 0.39, 3.8, null]}}, "fermi_level_above_the_conduction_band_bottom_eV": {"300 K": [-0.06, 0.0, 0.12, null], "600 K": [-0.19, -0.06, 0.1, null], "900 K": [-0.33, -0.14, 0.07, null]}, "conductivity_mass_in_electron_masses": {"300 K": [0.63, 0.63, 0.65, null], "600 K": [0.65, 0.65, 0.67, null], "900 K": [0.67, 0.67, 0.69, null]}, "seebeck_mass_in_electron_masses": {"300 K": [0.62, 0.62, 0.63, null], "600 K": [0.63, 0.63, 0.64, null], "900 K": [0.63, 0.63, 0.64, null]}, "highest_power_factor_over_relaxation_time_1e10_W_per_m_K2_s": {"300 K": 3.3, "600 K": 9.1, "900 K": 16}, "doping_at_that_power_factor_per_cm3": {"300 K": 4e+19, "600 K": 1e+20, "900 K": 2e+20}, "seebeck_coefficient_at_that_power_factor_microvolt_per_K": {"300 K": -132, "600 K": -131, "900 K": -139}, "gap_of_these_bands_eV": 7.42}, "structure": {"cell": {"a": 5.542, "b": 7.751, "c": 9.45, "alpha": 93.94, "beta": 97.18, "gamma": 109.27}, "sites": [["Sr", "1a", 0, 0, 0], ["Sr", "1h", 0.5, 0.5, 0.5], ["S", "2i", 0.0018, 0.6485, 0.2661], ["S", "2i", 0.3262, 0.7289, 0.8148], ["O", "2i", 0.0764, 0.7949, 0.1769], ["O", "2i", 0.1439, 0.3187, 0.6245], ["O", "2i", 0.122, 0.8065, 0.8165], ["O", "2i", 0.2072, 0.5814, 0.3176], ["O", "2i", 0.2034, 0.5169, 0.8519], ["O", "2i", 0.407, 0.7169, 0.6756], ["O", "2i", 0.4637, 0.1958, 0.0665]], "relaxed_in": "r²SCAN", "starting_structure": "a guess, made by putting other elements into another crystal's structure, and relaxing or resizing it with learned potentials"}, "ground_state": {"method": "r²SCAN", "program": "dft", "energy_above_hull_meV_per_atom": 16, "magnetic_order": "none"}, "notes_on_the_results": {"notes": ["The bands are r²SCAN's, corrected by a fit to HSE06's own levels at 37 k-points. Near the edges the fit misses a point that is left out of it by about 2 meV, on average.", "The bands have a gap of 7.42 eV, against a gap of 6.36 eV in r²SCAN with spin–orbit coupling.", "Within 0.3 eV of their bottom, the conduction bands have minima at Γ (one valley).", "The sums count the calculated bands' states within 1.2 eV of the band edges, with BoltzTraP2's limit on the Fermi function's argument (fd._FD_XMAX) set to 60. For the second set, our script finds the mean squared velocity at each energy in bins of 0.005 meV, on up to eight randomly shifted k-meshes.", "BoltzTraP2 interpolated the bands from 962 k-points that symmetry leaves distinct, and misses further points near the edges by about 1 meV. The crystal's lattice planes lie up to 9.3 Å apart, so each k-point near a band edge was put on a line of 16 across the zone, at right angles to those planes. As a check, the sums were repeated with lines of half as many, and with a Fourier series that is smoother from one line to the next, each time with other random shifts. That changes the given tables of Seebeck coefficients and conductivities by 1% or less, with a coefficient's size taken as at least 86 μV/K and at most 500.", "A null Seebeck coefficient at one doping is where the Fermi level would lie over 0.5 eV beyond the gap, which wasn't calculated."]}, "run_times": {"this_property": ["r²SCAN+SOC single point with band energies, 5 runs (20 atoms, 24 k-points): from 17 s (bands at 7 k-points) to 71 s (bands at 104 k-points) on 16 vCPUs (AMD EPYC), summing to 2.5 min.", "Gaussian-process model of a hybrid's correction to the bands, 3 runs: 1 to 2 s each on 4 vCPUs (AMD EPYC), summing to 5 s.", "HSE06+SOC single point with band energies, 2 runs (20 atoms, 12 k-points, light settings): 68 s (bands at 12 k-points) and 2.5 min (bands at 18 k-points) on 16 vCPUs (AMD EPYC).", "r²SCAN+SOC single point with band energies, 8 runs (20 atoms, 24 k-points): from 75 s (bands at 103 k-points) to 7.0 min (bands at 104 k-points) on 16 vCPUs (Intel Xeon), summing to 26 min.", "BoltzTraP2, band interpolation and Boltzmann transport, 3 runs (20 atoms, 14 bands): from 39 s to 44 s (both of those: 962 irreducible k-points) on 4 vCPUs (AMD EPYC), summing to 2.0 min.", "BoltzTraP2, band interpolation and search for valleys (20 atoms, 14 bands, 141 irreducible k-points): 5 s on 4 vCPUs (AMD EPYC).", "Together these used 8.8 vCPU-hours."]}}